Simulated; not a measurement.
{"formula": "EuSbO2Br", "space_group": "Cmcm", "property": "Bader charges", "method": {"name": "r²SCAN, with Bader's analysis of the density", "program": "our DFT code", "known_error": "In our tests on over 100 crystals, our DFT code's and VASP's mean charges of an element differed by 0.01 e in the median, and by about 0.3 e at most, in perchlorates, where our DFT code's match a calculation with all the electrons."}, "notes": ["A Bader charge is not an oxidation state: in a salt it's usually smaller, and in an alloy it also counts how the atoms share the space.", "Our own script averages the atoms' charges, and gives any maximum of the density on a bond between two like atoms of a non-metal or metalloid to those atoms.", "The values leave out spin–orbit coupling.", "The remaining notes are on the crystal's structure and ground state.", "r²SCAN can make the volume of a compound of divalent Eu 5% too small.", "r²SCAN puts europium's filled 4f states too high, so the real gap may be much wider than r²SCAN's.", "The ground state's two gaps alone don't show whether spin–orbit coupling has inverted the bands.", "With spin–orbit coupling a gap in r²SCAN is usually too narrow, unless the bands are inverted, so it needn't be nearer the real one than the gap without.", "r²SCAN can choose the wrong magnetic order, or give one to a crystal that really has none."], "caution": "The crystal's structure or ground state is in some doubt; see the notes after the results.", "values": {"mean_charges_e": {"Eu": 1.6, "Sb": 1.87, "O": -1.34, "Br": -0.79}, "mean_basin_volumes_Å3": {"Eu": 19.3, "Sb": 18.8, "O": 13.7, "Br": 32.8}}, "structure": {"cell": {"a": 5.708, "b": 12.542, "c": 5.494}, "sites": [["Eu", "4c", 0, 0.1134, 0.25], ["Sb", "4c", 0, 0.4257, 0.25], ["O", "8e", 0.2752, 0, 0], ["Br", "4c", 0, 0.7559, 0.25]], "relaxed_in": "r²SCAN", "starting_structure": "a calculated one, made by putting other elements into a structure from the Materials Project or the Crystallography Open Database and relaxing it with the learned potential PET-OMat"}, "ground_state": {"method": "r²SCAN", "program": "our DFT code", "energy_above_hull_meV_per_atom": 0, "magnetic_order": "ferromagnetic"}, "notes_on_the_results": {"notes": ["The remaining notes are on the crystal's structure and ground state.", "Going by its formulas, the lowest mixture of competing phases holds more trivalent Eu than the crystal does. r²SCAN binds that ion too weakly, and so puts the crystal too low against that mixture."]}, "run_times": {"this_property": ["Our DFT code, r²SCAN single point with Bader charges (10 atoms, 240 k-points, spin-polarised): 2.7 min on 4 vCPUs (Intel Xeon)."]}}